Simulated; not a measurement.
{"title": "SiCl₂(g) + H* → SiHCl₂*, at a surface Si atom on H-covered Si(001)-2×1, with one P atom just under the site", "sort": "insertion in a surface bond", "process": "epitaxy on Si from the vapour, or its doping, pretreatment or contamination", "equation": "SiCl₂(g) + H* → SiHCl₂*", "surface": "H-covered Si(001)-2×1, with one P atom just under the site: rows of dimers, eight to a cell. Each dangling bond bears H. The site is a surface Si atom. In the equation, * marks a group on the surface.", "molecules": ["dichlorosilylene"], "series": [{"series": "insertion in a surface bond, as a guest atom changes (reaction: SiCl₂(g) + H* → SiHCl₂*; crystal: Si; face: (001)-2×1; cover of the other sites: H; at a surface Si atom)", "what_changes": "a guest atom", "here": "with one P atom just under the site"}, {"series": "insertion in a surface bond, as the reaction changes (crystal: Si; face: (001)-2×1; cover of the other sites: H; a guest atom: with one P atom just under the site; at a surface Si atom)", "what_changes": "the reaction", "here": "SiCl₂(g) + H* → SiHCl₂*"}], "method": {"slab": "The slab has 7 atomic layers, and was built at the bulk's r²SCAN+rVV10 lattice constants. Its lowest two layers are held, as is the underside's ending of H. The top's reconstruction and cover were chosen, and weren't tested against others. For this record DFT relaxed all but the 64 held atoms of the slab's 160 (Si₁₁₁PH₄₈), in a periodic cell of 15.37 by 15.37 Å at 90° (2.36 nm²) that is 25 Å high.", "dft": "Plane-wave PAW DFT in our DFT code, with a cutoff of 510 eV (around which the plane waves fade out), the single k-point (0.25, 0.25), Gaussian smearing of 0.02 eV and a dipole correction. Each gas is one molecule in a box, at the same cutoff. Structures were converged on r²SCAN+rVV10's own forces, to 0.03 eV/Å unless a doubt says otherwise, by our optimiser, in which a learned potential only chooses the next point. Each energy is then a single point with a search for lower electronic states, magnetic ones included. The values in HSE06-D3(BJ), rev-vdW-DF2 and RPBE are such single points on r²SCAN+rVV10's structures, and not those methods' own minima or saddles. RPBE has no dispersion term, so can put a state that dispersion binds, as it does a large adsorbed molecule, far too high.", "search": "Paths were searched with the potential PET-MAD (PET-MAD-S 1.6, learned from r²SCAN without spin), with D3(BJ) added. From 1 choice of reacting atoms it relaxed 112 poses with the bonds half made, tried to climb from 17 of them to saddles, and drove the bonds from 10 other starts, and found 23 paths, repeats included. 3 of the lowest paths were then tried in DFT. The record gives one that runs downhill from the gas if there is one, and otherwise the lowest, preferring those without side reactions. Each saddle has a negative curvature in DFT, and was followed down on both sides. A lower path, or another reaction altogether, may exist. Any barrier between the gas and the path's start wasn't searched for in DFT.", "zero_point_terms": "They are harmonic, from the vibrations of 9 atoms at and around the reacting bonds, with all the others held. Each is for r²SCAN+rVV10's own states, and needn't suit a method whose value is between others.", "warnings": "The optimiser's points go through the program's interface for dynamics, which can warn of a trajectory's energy whenever the search jumps to an unrelated structure. A real change of electronic state at a given structure shows against its single point, and is then listed as a doubt."}, "known_errors": ["This sort of step hasn't been checked against measurements. Where 17 of our saddles' energies from the gas were set against experiments, mostly for small molecules on silicon and metals, r²SCAN+rVV10 was off by 0.38 eV on average (70% of their mean size), and too low in 16. On the same structures the error was 0.30 eV (55%) in rev-vdW-DF2, 0.28 eV (51%) in RPBE.", "In 94 random steps of this kind, a second search with two to four times the tries found a path more than 0.1 eV lower, or one with no barrier, in 6, where barriers averaged 1.0 eV. Six slower ones hadn't ended, and neither search can find a mechanism that wasn't among its routes.", "On our structures, mostly of non-metals, VASP's single points repeated 133 of r²SCAN+rVV10's barriers to 0.008 eV on average (1% of their mean size), and 159 reaction energies to 0.012 eV (1%). A finer k-mesh moved such values by under 0.01 eV on average (under 1%), and by 0.17 eV at most.", "Energies are electronic ones, extrapolated to no smearing, with no zero-point, thermal or entropy terms and no spin–orbit coupling. They hold for this slab and coverage, and the slab's size wasn't varied for this case."], "doubts": ["Some of these results are doubtful; see the notes after them."], "reacting_bonds": {"site_and_mechanism": "the Si atom enters the Si–H bond", "bonds_to_form": ["Si161–Si11", "Si161–H159"], "bonds_to_break": ["Si11–H159"]}, "outcome": "One saddle was found on the path.", "values": [{"quantity": "barrier, with further reactions", "definition": "The energy of the saddle less that of the path's start. It isn't that of the equation as written, since other bonds have changed too (in the path's start, Si11–P23 parted).", "eV": {"r²SCAN+rVV10": 0.55, "HSE06-D3(BJ)": 0.64, "rev-vdW-DF2": 0.49, "RPBE": 0.41}, "agreement": "The slab's 3 methods with dispersion span 0.15 eV, or 27% of r²SCAN+rVV10's value.", "zero_point_term_to_add_eV": {"r²SCAN+rVV10": -0.04}}, {"quantity": "saddle's energy from the gas", "definition": "The energy of the saddle less that of the reactants apart. It's negative where the saddle lies below the gas's level.", "eV": {"r²SCAN+rVV10": -0.53, "HSE06-D3(BJ)": -0.55, "rev-vdW-DF2": -0.33, "RPBE": 0.1}, "agreement": "The slab's 3 methods with dispersion agree on the sign, and span 0.22 eV, or 42% of r²SCAN+rVV10's value. RPBE, without dispersion, has the opposite sign to r²SCAN+rVV10.", "zero_point_term_to_add_eV": {"r²SCAN+rVV10": -0.01}}, {"quantity": "reverse barrier", "definition": "The energy of the saddle less that of the path's end.", "eV": {"r²SCAN+rVV10": 1.47, "HSE06-D3(BJ)": 1.58, "rev-vdW-DF2": 1.37, "RPBE": 1.1}, "agreement": "The slab's 3 methods with dispersion span 0.21 eV, or 14% of r²SCAN+rVV10's value.", "zero_point_term_to_add_eV": {"r²SCAN+rVV10": -0.08}}, {"quantity": "adsorption energy", "definition": "The energy of the adsorbed complex less that of the reactants apart. It's negative where the gas binds, before it reacts. Only places near the reacting sites were searched.", "eV": {"r²SCAN+rVV10": -0.61, "HSE06-D3(BJ)": -0.92, "rev-vdW-DF2": -0.53, "RPBE": 0.33}, "agreement": "The slab's 3 methods with dispersion agree on the sign, and span 0.39 eV, or 64% of r²SCAN+rVV10's value. RPBE, without dispersion, has the opposite sign to r²SCAN+rVV10.", "zero_point_term_to_add_eV": {"r²SCAN+rVV10": 0.01}}, {"quantity": "reaction energy", "definition": "The energy of the path's end less that of the reactants apart. It's negative where the step releases energy. The product is the minimum in which this path ends, and may not be the lowest.", "eV": {"r²SCAN+rVV10": -1.99, "HSE06-D3(BJ)": -2.13, "rev-vdW-DF2": -1.71, "RPBE": -1.0}, "agreement": "The slab's 3 methods with dispersion agree on the sign, and span 0.42 eV, or 21% of r²SCAN+rVV10's value. RPBE, without dispersion, has the same sign as r²SCAN+rVV10.", "zero_point_term_to_add_eV": {"r²SCAN+rVV10": 0.07}}], "rate_constants": {"about": "log₁₀ of rates in s⁻¹ over one saddle at one site, by harmonic transition-state theory. Each takes its method's energies, and r²SCAN+rVV10's quantum vibrations of the atoms that the zero-point terms cover, with those under 50 cm⁻¹ raised to that. The spread is that of the methods with dispersion. It isn't the whole error, since tunnelling, other paths, anharmonic motion and the other atoms' entropy are left out. None is given where a barrier is too low for the theory, or from a molecule that the method binds by under 3kT. They haven't been checked against measurements, and aren't rates of growth or etching.", "tables": [{"of": "From the gas over the saddle. It's for a free site and an ideal gas at 1 Torr, and holds while adsorbed molecules mostly desorb again. None is given where they would mostly fill the site.", "rates": [{"celsius": 400, "log10_per_second": {"r²SCAN+rVV10": null, "HSE06-D3(BJ)": null, "rev-vdW-DF2": 3.6, "RPBE": 0.4}}, {"celsius": 600, "log10_per_second": {"r²SCAN+rVV10": 4.3, "HSE06-D3(BJ)": 4.5, "rev-vdW-DF2": 3.2, "RPBE": 0.7}, "spread_in_decades": 1.3}, {"celsius": 800, "log10_per_second": {"r²SCAN+rVV10": 3.9, "HSE06-D3(BJ)": 4.0, "rev-vdW-DF2": 3.0, "RPBE": 1.0}, "spread_in_decades": 1.0}, {"celsius": 1000, "log10_per_second": {"r²SCAN+rVV10": 3.7, "HSE06-D3(BJ)": 3.8, "rev-vdW-DF2": 2.9, "RPBE": 1.2}, "spread_in_decades": 0.9}]}, {"of": "Backwards from the path's end over the saddle.", "rates": [{"celsius": 400, "log10_per_second": {"r²SCAN+rVV10": 2.7, "HSE06-D3(BJ)": 1.9, "rev-vdW-DF2": 3.4, "RPBE": 5.4}, "spread_in_decades": 1.5}, {"celsius": 600, "log10_per_second": {"r²SCAN+rVV10": 5.2, "HSE06-D3(BJ)": 4.5, "rev-vdW-DF2": 5.7, "RPBE": 7.3}, "spread_in_decades": 1.2}, {"celsius": 800, "log10_per_second": {"r²SCAN+rVV10": 6.7, "HSE06-D3(BJ)": 6.1, "rev-vdW-DF2": 7.1, "RPBE": 8.4}, "spread_in_decades": 1.0}, {"celsius": 1000, "log10_per_second": {"r²SCAN+rVV10": 7.7, "HSE06-D3(BJ)": 7.3, "rev-vdW-DF2": 8.1, "RPBE": 9.2}, "spread_in_decades": 0.8}]}]}, "notes": ["HSE06-D3(BJ)'s values are less sure, since the program warned of the surface before the step, the path's end and the adsorbed complex (gap may close)."], "states": {"about": "All of these are r²SCAN+rVV10's, unless a key names another method. An atom's number is its place in the cell, and a bonded neighbour is any atom within about 1.3 times the sum of the covalent radii, which at a saddle can be a mere contact. Energies count from the surface before the step, with any arriving gas far away. An imaginary wavenumber is from DFT's curvature along a direction that the optimiser's model gave, so its size is a lower limit. Stiff vibrations are the harmonic ones above 1300 cm⁻¹, of the atoms around the reacting bonds alone. Bader's charges are left out where their basins were doubtful, and on a slab with covalent bonds between like atoms, where their signs can mislead. Löwdin's are on another scale, and are too positive by the electrons that their orbitals miss, as their mean shows. Atoms' moments are Hirshfeld's. A slab's gap and edges are those of the whole thin slab at its k-points, surface states and underside included, so they aren't the material's own. Those points omit Γ, so they can overstate even the slab's gap, and serve only to compare states. Where a molecule has no bound empty level, its LUMO is a state of its box. The dipole is the whole cell's, and is positive where its positive end is on top.", "in_order": [{"state": "the surface before the step", "is": "a minimum", "lengths_Å": {"Si11–H159": 1.49}, "stiff_vibrations_per_cm": [2153, 2162], "bonded_neighbours_Å": {"Si11": "H159 1.49, P23 2.32, Si27 2.33, Si12 2.39", "H159": "Si11 1.49"}, "loewdin_charges_e": {"Si11": 0.22, "H159": -0.05, "mean of all atoms": 0.04}, "moments_muB": {"cell": 1.0}, "gap_eV": {"r²SCAN+rVV10": 0.14, "HSE06-D3(BJ)": 0.3}, "band_edges_from_the_vacuum_eV": {"r²SCAN+rVV10": {"highest_filled": -3.57, "lowest_empty": -3.43}, "HSE06-D3(BJ)": {"highest_filled": -3.53, "lowest_empty": -3.23}}, "dipole_e_Å": 0.26}, {"state": "the arriving gas", "is": "a molecule of SiCl₂", "bonded_neighbours_Å": {"Si161": "Cl162 2.08, Cl163 2.08"}, "loewdin_charges_e": {"Si161": 0.6, "mean of all atoms": 0.06}, "homo_lumo_gap_eV": {"r²SCAN+rVV10": 3.3, "HSE06-D3(BJ)": 4.12}}, {"state": "the adsorbed complex", "is": "a minimum off the path, the lowest that was found with the gas whole, which may lie at another site", "energy_eV": -0.61, "lengths_Å": {"Si161–Si10": 2.88, "Si161–Si11": 2.92}, "stiff_vibrations_per_cm": [2016, 2156], "bonded_neighbours_Å": {"Si10": "H154 1.51, Si26 2.35, Si22 2.35, Si9 2.42, Si161 2.88", "Si11": "H159 1.52, P23 2.32, Si27 2.33, Si12 2.39, Si161 2.92", "Si161": "Cl163 2.10, Cl162 2.10, Si10 2.88, Si11 2.92"}, "loewdin_charges_e": {"Si10": 0.15, "Si11": 0.23, "Si161": 0.51, "mean of all atoms": 0.04}, "moments_muB": {"cell": 1.0}, "gap_eV": {"r²SCAN+rVV10": 0.16, "HSE06-D3(BJ)": 0.33}, "dipole_e_Å": -0.03, "other_bonds_since_the_reactants": "Si10–Si161 formed"}, {"state": "the path's start", "is": "a minimum", "energy_eV": -1.07, "lengths_Å": {"Si161–Si11": 2.34, "Si161–H159": 2.99, "Si11–H159": 1.51}, "stiff_vibrations_per_cm": [2069, 2158], "bonded_neighbours_Å": {"Si11": "H159 1.51, Si161 2.34, Si12 2.37, Si27 2.37", "H159": "Si11 1.51", "Si161": "Cl162 2.07, Cl163 2.08, Si11 2.34"}, "loewdin_charges_e": {"Si11": 0.12, "H159": -0.07, "Si161": 0.6, "mean of all atoms": 0.04}, "moments_muB": {"cell": 1.0, "Si161": 0.56}, "gap_eV": {"r²SCAN+rVV10": 1.54, "HSE06-D3(BJ)": 1.93}, "dipole_e_Å": -0.11, "other_bonds_since_the_reactants": "Si11–P23 parted"}, {"state": "the saddle", "is": "a saddle", "energy_eV": -0.53, "lengths_Å": {"Si161–Si11": 2.31, "Si161–H159": 1.75, "Si11–H159": 1.76}, "angles_deg": {"H159–Si11–Si161": 49, "Si11–H159–Si161": 82}, "imaginary_wavenumber_per_cm": 175, "stiff_vibrations_per_cm": [1329, 2174], "bonded_neighbours_Å": {"Si11": "H159 1.76, Si161 2.31, Si27 2.36, Si12 2.39, P23 2.59", "H159": "Si161 1.75, Si11 1.76", "Si161": "H159 1.75, Cl162 2.08, Cl163 2.10, Si11 2.31"}, "loewdin_charges_e": {"Si11": 0.08, "H159": -0.09, "Si161": 0.59, "mean of all atoms": 0.04}, "moments_muB": {"cell": 1.0, "Si161": 0.39, "Si11": 0.14}, "gap_eV": {"r²SCAN+rVV10": 0.53, "HSE06-D3(BJ)": 0.83}, "dipole_e_Å": -0.3}, {"state": "the path's end", "is": "a minimum", "energy_eV": -1.99, "lengths_Å": {"Si161–Si11": 2.35, "Si161–H159": 1.48, "Si11–H159": 3.27}, "stiff_vibrations_per_cm": [2153, 2229], "bonded_neighbours_Å": {"Si11": "Si27 2.33, Si161 2.35, Si12 2.39, P23 2.35", "H159": "Si161 1.48", "Si161": "H159 1.48, Cl163 2.06, Cl162 2.06, Si11 2.35"}, "loewdin_charges_e": {"Si11": 0.03, "H159": -0.07, "Si161": 0.79, "mean of all atoms": 0.04}, "moments_muB": {"cell": 1.0}, "gap_eV": {"r²SCAN+rVV10": 0.18, "HSE06-D3(BJ)": 0.35}, "dipole_e_Å": 0.17}]}, "structures": {"about": "Positions in Å of the reacting groups and the atoms that hold them, with the vacuum along +z. The slab is periodic in its plane, so two bonded atoms may be printed a cell apart. The minima and saddles are r²SCAN+rVV10's.", "the path's start": "Si11 8.77 8.35 15.58; Si12 10.99 7.73 15.04; P23 7.75 5.82 13.72; Si27 7.85 9.67 13.84; H159 9.10 9.39 16.62; Si161 7.23 7.07 16.80; Cl162 8.21 5.99 18.28; Cl163 6.02 8.46 17.75", "the saddle": "Si11 8.45 7.80 15.17; Si12 10.84 7.71 15.03; P23 7.80 5.80 13.66; Si27 7.79 9.62 13.81; H159 8.65 8.97 16.47; Si161 7.50 7.92 17.27; Cl162 8.79 7.74 18.89; Cl163 6.16 9.53 17.50", "the path's end": "Si11 8.40 7.70 14.87; Si12 10.79 7.69 14.96; P23 7.83 5.74 13.70; Si27 7.79 9.64 13.73; H159 8.16 7.44 18.12; Si161 7.29 7.56 16.93; Cl162 5.99 5.96 16.99; Cl163 6.16 9.27 17.19"}, "notes_on_the_results": {"doubts": ["By the path's start, Si11–P23 parted too. The equation doesn't show that, and the energies include it.", "One of the potential's lowest adsorbed complexes reacted as DFT relaxed it, by this step or another, so there may be a way with no barrier, or a deeper well before the saddle.", "The barrier counts from the path's start, in which a bond has already changed, and which lies 0.46 eV below the whole adsorbed gas.", "The program warned of the electronic state or energy of the saddle (unconfirmed state)."]}, "run_times": ["relaxations with the learned potential PET-MAD and D3(BJ) (160 atoms): 26 s on 8 vCPUs (AMD EPYC).", "search for the step's paths with the learned potential PET-MAD and D3(BJ) (163 atoms): 3,339 s on 16 vCPUs (AMD EPYC).", "r²SCAN+rVV10 relaxation in our DFT code, with the learned potential PET-MAD choosing the steps, 4 runs (160 to 163 atoms): 175 to 393 s each on 16 vCPUs (AMD EPYC).", "r²SCAN+rVV10 single point in our DFT code, with a search for lower electronic states, 7 runs (160 to 163 atoms): 126 to 593 s each on 16 vCPUs (AMD EPYC).", "r²SCAN+rVV10 relaxation of a molecule in our DFT code, with the learned potential PET-MAD choosing the steps (3 atoms): 15 s on 8 vCPUs (AMD EPYC).", "r²SCAN+rVV10 single point of a molecule in our DFT code, with a search for lower electronic states (3 atoms): 24 s on 8 vCPUs (AMD EPYC).", "r²SCAN+rVV10 search for saddles and their ends in our DFT code, with the learned potential PET-MAD choosing the steps (163 atoms): 8,812 s on 16 vCPUs (AMD EPYC).", "rev-vdW-DF2 single point of a molecule in our DFT code, with a search for lower electronic states (3 atoms): 11 s on 8 vCPUs (AMD EPYC).", "RPBE single point of a molecule in our DFT code, with a search for lower electronic states (3 atoms): 6 s on 8 vCPUs (AMD EPYC).", "HSE06-D3(BJ) single point of a molecule in our DFT code, with a search for lower electronic states (3 atoms): 16 s on 8 vCPUs (AMD EPYC).", "rev-vdW-DF2 single point in our DFT code, with a search for lower electronic states, 2 runs (160 to 163 atoms): 128 to 202 s each on 16 vCPUs (AMD EPYC).", "RPBE single point in our DFT code, with a search for lower electronic states, 2 runs (160 to 163 atoms): 89 to 168 s each on 16 vCPUs (AMD EPYC).", "HSE06-D3(BJ) single point in our DFT code, with a search for lower electronic states, 2 runs (160 to 163 atoms): 20 to 23 s each on one H200.", "rev-vdW-DF2 single points on 3 structures in our DFT code, with a search for lower electronic states (163 atoms): 607 s on 16 vCPUs (AMD EPYC).", "RPBE single points on 3 structures in our DFT code, with a search for lower electronic states (163 atoms): 445 s on 16 vCPUs (AMD EPYC).", "HSE06-D3(BJ) single points on 3 structures in our DFT code, with a search for lower electronic states (163 atoms): 62 s on one H200.", "r²SCAN+rVV10 force constants by finite differences in our DFT code, 5 runs (160 to 163 atoms): 985 to 2,465 s each on 16 vCPUs (AMD EPYC).", "r²SCAN+rVV10 force constants by finite differences in our DFT code (3 atoms): 42 s on 8 vCPUs (AMD EPYC)."]}